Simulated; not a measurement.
{"formula": "Zr8Ga2C3N3", "space_group": "P-3m1", "property": "orbital make-up of the electronic states", "method": {"name": "r²SCAN, with Löwdin's projections of the states", "program": "our DFT code", "known_error": "In our tests on 61 crystals, our DFT code and VASP agreed within 0.05 eV on a centre and 1 point on a share nine times in ten, but another choice of orbitals often changes a share by 10 to 60% of itself, and typically moves a centre by 0.1 eV, or by 0.3 for an early metal's d and 0.7 for a metal's p."}, "notes": ["Our DFT code projects the states on free atoms' orbitals, made orthogonal by Löwdin's method, and our own script averages over energy, so counts and shares are approximate.", "A shell's centre is the mean energy of the middle 80% of its filled states, over all its element's atoms, and its marks are the means around their 10% and 90% points. Its count includes its share of the bonds, so a formally empty shell has one too.", "What a shell has below the lowest energy that is counted, as in the 2s bands of N, O and F, is left out, so its count can be short.", "Energies are from the Fermi level, and states are counted down to −12 eV, or −17 for Ga 4s. A shell may have gaps between its marks, so its centre is a mean and needn't be a level. Weight in a distant band can pull a mark far out, and the centre too.", "Densities of states are of both spins, and are converged to about 5%, except beside narrow peaks and in dips. Those at the Fermi level are averaged over about 0.1 eV, so beside a steep edge they take in its tail.", "The rest of the states lies in shells that aren't named, such as most elements' outer s, or in no orbital, as between the atoms. Most metals' empty p shells aren't projected on, so their neighbours' counts and shares take in part of that weight."], "structure": {"cell": {"a": 3.308, "c": 24.607}, "sites": [["Zr", "2c", 0, 0, 0.1612], ["Zr", "2c", 0, 0, 0.344], ["Zr", "2d", "1/3", "2/3", 0.0536], ["Zr", "2d", "1/3", "2/3", 0.4457], ["Ga", "2d", "1/3", "2/3", 0.2536], ["C", "1a", 0, 0, 0], ["C", "2d", "1/3", "2/3", 0.8865], ["N", "1b", 0, 0, 0.5], ["N", "2d", "1/3", "2/3", 0.6056]], "relaxed_in": "r²SCAN", "starting_structure": "a calculated one from the Open Quantum Materials Database"}, "values": {"filled_shells": {"Zr 4d": {"electrons_per_atom": 2.7, "centre_eV": -3.21, "lower_mark_eV": -7.2, "upper_mark_eV": -0.7}, "Ga 4s": {"electrons_per_atom": 1.2, "centre_eV": -5.96, "lower_mark_eV": -8.0, "upper_mark_eV": -3.1}, "Ga 4p": {"electrons_per_atom": 2.2, "centre_eV": -2.12, "lower_mark_eV": -6.1, "upper_mark_eV": -0.8}, "C 2p": {"electrons_per_atom": 3.3, "centre_eV": -2.99, "lower_mark_eV": -4.4, "upper_mark_eV": -1.8}, "N 2p": {"electrons_per_atom": 4.1, "centre_eV": -5.29, "lower_mark_eV": -6.6, "upper_mark_eV": -3.8}}, "states_at_the_fermi_level_per_eV_per_atom": 0.2, "mean_states_per_eV_per_atom_in_ranges_from_the_fermi_level": {"−1.5 to 0 eV": 0.37, "−0.3 to 0 eV": 0.24, "0 to 0.3 eV": 0.27, "0 to 1.5 eV": 0.35}, "shares_at_the_fermi_level_percent": {"Zr 4d": 79, "Ga 4p": 9, "N 2p": 5, "C 2p": 3, "Ga 4s": 1, "the rest": 3}, "states_at_the_fermi_level_per_eV_per_atom_of_its_element": {"Zr 4d": 0.32, "Ga 4s": 0.016, "Ga 4p": 0.15, "C 2p": 0.031, "N 2p": 0.052}}, "ground_state": {"method": "r²SCAN", "program": "our DFT code", "energy_above_hull_meV_per_atom": 62, "magnetic_order": "none"}, "notes_on_the_results": {"notes": ["Within 1.5 eV of the Fermi level the density of states, per eV and atom and averaged over about 0.1 eV, is highest (0.79) at −1.45 eV. It stays above half of that from −1.63 to −0.98 eV, which reaches beyond those 1.5 eV. Within 1.5 eV of the Fermi level it is lowest (0.20) at −0.05 eV."]}, "run_times": {"this_property": ["Our DFT code, r²SCAN single point with density of states (16 atoms, 432 k-points, 1,587-point k-mesh for the density of states): 30 s on 16 vCPUs (AMD EPYC)."]}}